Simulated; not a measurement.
{"material": "amorphous SiO₂/largely crystalline HfO₂ with an oxide layer of 50% Dy and 50% W", "family": "dipole layers between amorphous silica and largely crystalline hafnia", "design": {"dopant": "Dy", "codopant": "W", "share": 50}, "added_cations_1e14_per_cm2": {"Dy": 3.63, "W": 3.63}, "method": "Learned potentials made this structure. NEP89 quenched the two films, and PET-MAD relaxed them, and then, with every mass set to 25 u, melted the middle of the stack at 5000 K, held it at 3200 K for 4.5 ps, cooled it to 1400 K in 9 ps and then to 100 K, and relaxed it. r²SCAN in our DFT code at 500 eV (PAW, Γ point, dipole correction) then relaxed it for up to 12 steps, towards 0.12 eV/Å. Atoms tagged 0 stayed where the potentials put them, and those tagged 2 moved as one body. The undoped stacks' and crystalline oxides' values were calculated beforehand in our DFT code, with the same PAW files. A threshold shift is the vacuum step of a blank, which is the same stack with a layer of HfO₂, less this stack's. The learned potential is poor for open 4f shells, so it melted Y in place of Dy, and only the DFT relaxation tells the two apart. There Dy is trivalent, with its 4f electrons held in the core, so their levels are left out of the gap.", "check_against_measurements": "This method missed its check: for six elements, differences between mean shifts were 0.32 V off, where 0.25 was allowed and predicting no change gives 0.44. That supports a large change's direction, and not its size. The other quantities are unchecked. Measured with Dy alone, in other stacks: about −0.25 V from a 1 nm cap, of which an unknown share reached the interface (Van Elshocht et al., Journal of Vacuum Science and Technology B 27, 209, 2009). No measured shift was compared for W.", "limits": "There is no silicon channel, gate metal or fixed charge, and the layer was put at the interface by hand. The potentials have no explicit long-range electrostatics. PET-MAD's energies favour large dipoles more than r²SCAN's do, so it probably exaggerates differences between layers. The slab's free faces can set its gap. The melt's height is fixed by an assumed volume for each oxide, which the added thickness mostly repeats.", "note": "This is one small glass. Its step scatters from glass to glass by 0.6 to 1.2 V, depending on the layer, so only the mean of many is a prediction. A state's shares are as our DFT code divides it among the atoms, and another division would give other shares.", "caution": "Some of these results are doubtful; see the notes after them.", "zero_of_the_shifts": "The blank only adds HfO₂ to HfO₂, which should shift nothing, yet its vacuum step lies 0.26 ± 0.05 V from that of the stack with no layer, for an unknown cause. So the zero of these shifts is unsure by about that much, and those from the blank were mostly more negative than the measured ones.", "threshold_shift_of_all_cells_V": {"mean": -0.297, "standard_error": 0.073, "cells": 128, "mean_from_the_stack_with_no_layer": -0.032}, "r2SCAN": {"vacuum_step_hafnia_less_silica_eV": 0.333, "slab_gap_eV": 2.292, "highest_filled_state_shares": {"O": 0.96, "Si": 0.0, "Hf": 0.04, "Dy": 0.0, "W": 0.0}, "lowest_empty_state_shares": {"O": 0.4, "Si": 0.0, "Hf": 0.05, "Dy": 0.05, "W": 0.49}, "threshold_shift_V": -1.628, "largest_force_left_eV_per_angstrom": 0.898, "dopants": {"Dy": {"effective_coordination_number": 4.84, "oxygen_bond_angstrom": 2.23, "share_of_its_oxygens_on_Si": 0.47, "share_of_its_oxygens_on_Hf": 0.32}, "W": {"effective_coordination_number": 4.27, "oxygen_bond_angstrom": 1.821, "share_of_its_oxygens_on_Si": 0.06, "share_of_its_oxygens_on_Hf": 0.65}}, "Si_O_Si_bridges": 44, "oxygens_on_one_Si": 9, "O_O_bonds": 0}, "structure_from_the_learned_potentials": {"cell_angstrom": [10.5, 10.5, 30.0], "elements": "O O Si O O O O Si O O O Si O O O Si O Si Si O O O O O O O Si O Si Si O O O Si O O Si O Si O Si O O O O Si O O Si O Si O O O O Si O O Si O O Si Si O O Si Si O Si Si O O O O Hf O O O O O O O O O Hf Hf O Hf Hf O O Hf O Hf O O O Hf O Hf Hf O O O O O O Hf Hf O O O Hf Hf O O Hf O Hf O O Hf O O O Hf O O O O Hf Hf O Hf O O O Hf O O O O Hf Hf O O Dy Dy W O O W O O O O O O O Dy W O O Dy W O O O O O", "tags": "10001001100001100100101100100110101011111001100111110011100001001111001122121112221222121112211211212121222122111212121122221221111222112111212111111111111111111111111111", "positions_angstrom": [[3.918, 9.256, 10.314], [10.329, 9.98, 5.441], [3.38, 1.358, 6.144], [6.757, 5.049, 8.338], [0.822, 9.328, 9.892], [6.169, 8.656, 5.641], [4.841, 9.188, 7.823], [3.758, 8.721, 11.826], [4.788, 4.757, 11.118], [3.032, 5.545, 5.216], [8.821, 7.913, 5.517], [7.364, 7.682, 6.184], [7.902, 3.769, 6.369], [8.363, 7.657, 10.228], [2.856, 2.128, 10.257], [0.332, 0.782, 6.26], [10.494, 8.426, 7.549], [4.042, 2.138, 9.18], [10.331, 9.633, 8.639], [9.469, 2.91, 8.365], [9.026, 5.624, 8.952], [4.723, 3.605, 8.965], [9.446, 6.271, 13.547], [6.39, 9.249, 9.875], [10.488, 4.592, 6.661], [1.016, 7.548, 5.25], [9.748, 4.234, 9.338], [3.54, 8.05, 5.878], [9.413, 3.357, 6.805], [7.68, 6.58, 9.063], [0.364, 8.21, 14.602], [0.295, 0.471, 7.863], [9.49, 3.752, 10.876], [10.304, 8.426, 5.919], [3.656, 7.097, 11.729], [1.853, 0.997, 5.824], [0.849, 9.329, 11.5], [8.132, 9.75, 11.703], [8.016, 3.315, 11.587], [8.93, 0.111, 14.052], [2.077, 4.824, 13.662], [9.912, 2.078, 5.937], [6.963, 6.157, 5.881], [6.652, 6.037, 10.304], [0.842, 4.56, 9.152], [3.625, 4.202, 5.982], [1.872, 6.428, 7.382], [2.293, 9.362, 12.218], [7.925, 9.223, 10.198], [5.14, 0.948, 9.512], [5.848, 4.484, 9.856], [1.323, 4.129, 12.465], [3.558, 1.579, 7.751], [3.666, 2.724, 5.293], [6.956, 3.36, 10.367], [5.023, 9.85, 9.299], [7.476, 4.246, 12.772], [4.324, 0.111, 5.677], [2.386, 6.914, 5.898], [5.187, 4.408, 6.35], [7.48, 7.823, 7.784], [8.965, 0.374, 12.5], [4.714, 9.126, 6.222], [2.556, 3.998, 7.206], [0.04, 0.242, 11.909], [0.274, 7.113, 13.402], [4.462, 5.818, 12.268], [1.682, 6.387, 13.564], [6.7, 4.818, 6.727], [1.29, 4.928, 7.617], [0.093, 8.007, 12.031], [8.855, 10.013, 9.165], [6.338, 5.768, 24.72], [1.088, 8.522, 22.959], [10.407, 0.902, 17.556], [1.079, 5.794, 22.768], [0.712, 5.9, 18.693], [1.878, 1.72, 13.551], [4.897, 9.074, 12.92], [4.591, 8.524, 22.947], [4.59, 0.549, 22.762], [6.338, 0.518, 24.715], [4.999, 3.545, 19.385], [2.835, 5.769, 24.714], [9.84, 9.642, 23.257], [8.086, 1.805, 24.352], [7.059, 0.275, 19.134], [8.086, 7.054, 24.349], [1.046, 10.162, 20.495], [8.643, 1.735, 17.287], [3.416, 5.227, 18.394], [4.588, 1.806, 24.346], [4.586, 3.272, 22.957], [1.885, 8.806, 15.921], [6.424, 4.775, 21.134], [9.837, 8.206, 24.784], [2.249, 6.688, 16.38], [4.473, 8.576, 20.351], [6.335, 8.209, 24.771], [4.511, 5.316, 20.52], [4.587, 7.059, 24.341], [2.894, 9.709, 21.075], [6.335, 2.959, 24.781], [6.283, 9.156, 21.118], [1.083, 3.27, 22.956], [9.834, 5.765, 24.72], [8.093, 8.519, 22.959], [10.404, 7.893, 18.518], [9.833, 4.388, 23.249], [9.834, 2.957, 24.777], [5.098, 4.923, 16.517], [9.868, 5.039, 21.018], [8.092, 5.751, 20.593], [2.834, 4.39, 23.249], [5.844, 10.319, 15.451], [2.841, 8.208, 24.77], [1.774, 4.988, 17.142], [9.841, 0.516, 24.728], [8.059, 9.522, 20.266], [2.684, 4.528, 21.097], [2.835, 2.958, 24.776], [2.84, 9.641, 23.245], [8.093, 0.543, 22.771], [4.588, 5.794, 22.764], [8.051, 5.064, 18.532], [1.086, 1.805, 24.348], [2.842, 0.517, 24.713], [3.822, 8.389, 15.262], [1.931, 4.164, 15.131], [5.719, 2.312, 17.051], [8.974, 9.011, 15.23], [6.337, 4.39, 23.251], [8.084, 3.265, 22.957], [1.084, 7.056, 24.348], [9.231, 7.084, 16.751], [0.733, 7.999, 20.308], [8.085, 5.793, 22.767], [1.345, 6.024, 20.698], [4.365, 8.995, 18.492], [0.086, 9.928, 16.2], [1.083, 0.547, 22.767], [9.716, 10.008, 21.256], [6.344, 9.641, 23.246], [7.015, 0.678, 17.28], [5.708, 6.215, 13.246], [1.064, 1.093, 19.177], [7.684, 6.63, 12.416], [5.723, 4.201, 14.493], [8.728, 5.326, 16.901], [1.592, 8.685, 17.841], [7.358, 8.321, 13.981], [5.593, 8.732, 14.752], [9.723, 9.764, 18.805], [3.18, 6.977, 20.663], [10.227, 4.426, 16.727], [8.434, 1.835, 12.105], [5.452, 6.788, 19.528], [7.941, 9.528, 16.729], [2.925, 3.005, 17.255], [4.405, 7.129, 17.452], [4.591, 3.578, 17.666], [6.061, 7.569, 16.046], [8.502, 7.57, 19.797], [1.224, 2.341, 11.5], [2.461, 1.946, 15.204], [4.16, 2.619, 14.884], [7.613, 4.777, 15.658], [3.706, 4.884, 13.396], [0.908, 2.035, 16.211], [2.743, 0.231, 15.676]]}, "structure_after_r2SCAN": {"cell_angstrom": [10.5, 10.5, 30.0], "elements": "O O Si O O O O Si O O O Si O O O Si O Si Si O O O O O O O Si O Si Si O O O Si O O Si O Si O Si O O O O Si O O Si O Si O O O O Si O O Si O O Si Si O O Si Si O Si Si O O O O Hf O O O O O O O O O Hf Hf O Hf Hf O O Hf O Hf O O O Hf O Hf Hf O O O O O O Hf Hf O O O Hf Hf O O Hf O Hf O O Hf O O O Hf O O O O Hf Hf O Hf O O O Hf O O O O Hf Hf O O Dy Dy W O O W O O O O O O O Dy W O O Dy W O O O O O", "tags": "10001001100001100100101100100110101011111001100111110011100001001111001122121112221222121112211211212121222122111212121122221221111222112111212111111111111111111111111111", "positions_angstrom": [[3.827, 9.244, 10.221], [10.329, 9.98, 5.441], [3.38, 1.358, 6.144], [6.757, 5.049, 8.338], [0.782, 9.37, 9.905], [6.169, 8.656, 5.641], [4.841, 9.188, 7.823], [3.606, 8.774, 11.742], [4.628, 4.805, 11.116], [3.032, 5.545, 5.216], [8.821, 7.913, 5.517], [7.364, 7.682, 6.184], [7.902, 3.769, 6.369], [8.289, 7.67, 10.281], [2.869, 2.144, 10.275], [0.332, 0.782, 6.26], [10.494, 8.426, 7.549], [4.04, 2.14, 9.185], [10.331, 9.633, 8.639], [9.469, 2.91, 8.365], [8.985, 5.609, 9.08], [4.723, 3.605, 8.965], [9.243, 7.154, 13.96], [6.348, 9.234, 9.896], [10.488, 4.592, 6.661], [1.016, 7.548, 5.25], [9.755, 4.213, 9.364], [3.54, 8.05, 5.878], [9.413, 3.357, 6.805], [7.625, 6.58, 9.089], [0.6, 8.732, 14.636], [0.295, 0.471, 7.863], [9.54, 3.608, 10.858], [10.304, 8.426, 5.919], [3.43, 7.148, 11.729], [1.853, 0.997, 5.824], [0.754, 9.494, 11.506], [8.102, 9.88, 11.655], [8.053, 3.462, 11.66], [8.905, 0.042, 14.049], [1.826, 4.939, 13.741], [9.912, 2.078, 5.937], [6.963, 6.157, 5.881], [6.482, 6.131, 10.262], [0.836, 4.581, 9.142], [3.625, 4.202, 5.982], [1.872, 6.428, 7.382], [2.226, 9.563, 12.135], [7.89, 9.251, 10.195], [5.139, 0.947, 9.509], [5.776, 4.532, 9.908], [1.136, 4.198, 12.536], [3.558, 1.579, 7.751], [3.666, 2.724, 5.293], [6.906, 3.477, 10.506], [4.999, 9.849, 9.295], [7.761, 4.638, 12.718], [4.324, 0.111, 5.677], [2.386, 6.914, 5.898], [5.187, 4.408, 6.35], [7.48, 7.823, 7.784], [8.866, 0.493, 12.541], [4.714, 9.126, 6.222], [2.556, 3.998, 7.206], [-0.056, 0.417, 11.879], [0.245, 7.573, 13.592], [4.261, 5.869, 12.252], [1.364, 6.468, 13.659], [6.7, 4.818, 6.727], [1.29, 4.928, 7.617], [0.028, 8.186, 12.086], [8.828, 9.974, 9.118], [5.668, 6.05, 24.696], [0.418, 8.804, 22.936], [9.892, 1.075, 17.516], [0.41, 6.076, 22.744], [0.214, 6.181, 18.646], [1.942, 1.802, 13.672], [4.776, 9.133, 12.778], [3.922, 8.806, 22.924], [3.921, 0.83, 22.739], [5.668, 0.8, 24.692], [4.366, 3.585, 19.535], [2.166, 6.051, 24.69], [9.171, 9.924, 23.233], [7.416, 2.086, 24.329], [6.416, 0.163, 18.962], [7.417, 7.335, 24.326], [0.389, 10.382, 20.384], [8.099, 1.788, 17.131], [3.009, 5.346, 18.454], [3.918, 2.088, 24.322], [3.917, 3.554, 22.933], [1.776, 9.102, 16.404], [5.779, 4.995, 21.117], [9.168, 8.488, 24.761], [2.019, 7.017, 16.621], [3.778, 8.839, 20.213], [5.666, 8.491, 24.748], [3.861, 5.527, 20.55], [3.918, 7.34, 24.317], [2.253, 9.961, 20.986], [5.666, 3.241, 24.757], [5.552, 9.417, 21.079], [0.414, 3.551, 22.933], [9.165, 6.046, 24.696], [7.424, 8.8, 22.936], [9.812, 8.254, 18.475], [9.163, 4.67, 23.226], [9.165, 3.239, 24.754], [4.918, 4.87, 16.865], [9.209, 5.326, 20.982], [7.415, 6.029, 20.594], [2.164, 4.672, 23.226], [5.467, 10.408, 15.39], [2.171, 8.49, 24.747], [1.39, 5.266, 17.274], [9.171, 0.798, 24.705], [7.404, 9.705, 20.35], [2.026, 4.804, 21.074], [2.165, 3.24, 24.753], [2.171, 9.923, 23.222], [7.424, 0.825, 22.748], [3.919, 6.075, 22.74], [7.583, 5.262, 18.561], [0.416, 2.087, 24.325], [2.172, 0.799, 24.69], [3.438, 8.669, 15.042], [1.618, 4.38, 15.244], [5.131, 2.125, 17.379], [8.782, 8.891, 15.194], [5.668, 4.672, 23.227], [7.414, 3.547, 22.933], [0.415, 7.337, 24.325], [8.965, 7.132, 16.74], [-0.035, 8.183, 20.35], [7.415, 6.075, 22.744], [0.651, 6.302, 20.699], [3.709, 9.029, 18.238], [-0.326, 9.773, 16.533], [0.413, 0.828, 22.744], [9.103, 10.259, 21.25], [5.674, 9.923, 23.222], [6.575, 0.583, 17.13], [5.54, 6.252, 13.179], [0.47, 1.389, 19.124], [7.556, 6.807, 12.501], [5.384, 4.533, 14.769], [8.463, 5.39, 17.017], [1.123, 9.099, 18.321], [7.023, 8.461, 13.939], [5.223, 8.816, 14.659], [9.106, 10.079, 18.866], [2.573, 7.221, 20.57], [9.913, 4.379, 16.949], [8.263, 1.972, 12.314], [4.948, 7.0, 19.593], [7.54, 9.426, 16.583], [2.355, 3.144, 17.373], [4.24, 7.08, 17.537], [4.106, 3.494, 17.817], [5.574, 7.427, 15.806], [7.849, 7.825, 19.756], [1.302, 2.361, 11.632], [2.172, 2.125, 15.419], [3.878, 2.958, 15.227], [7.404, 4.915, 15.691], [3.463, 5.041, 13.447], [0.422, 2.038, 16.0], [2.579, 0.516, 16.12]]}, "notes_on_the_results": {"known_limit": "Where our DFT code holds a lanthanide's 4f shell in the core, it uses pslibrary's PAW files with an added f projector. That projector was set by agreement with VASP, so a repeat in VASP isn't wholly independent. "}, "run_times": ["melt and quench of 2 cells with the learned potential PET-MAD, 64 runs (170 atoms): 2,054 to 5,430 s each on 4 vCPUs (AMD EPYC, Intel Xeon).", "r²SCAN relaxation in our DFT code, 128 runs (170 atoms): 115 to 960 s each on 16 vCPUs (AMD EPYC, Intel Xeon).", "HSE06 single point in our DFT code, 4 runs (170 atoms): 704 to 1,156 s each on 16 vCPUs (AMD EPYC, Intel Xeon)."]}